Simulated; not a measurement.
{"what": "Modifying a surface, as before an etch: added F, on bare Si₀.₅Ge₀.₅(100), with buckled dimers (p(2×2))", "coverage": "10 F atoms in the cell, which is 8.2 per nm², or 5/4 for each (1×1) cell of the unreconstructed face", "series": "The coverage changes, through 2, 4, 6, 8, 10, 12, 16 and 20 in the cell.", "method": "Plane-wave PAW DFT in our DFT code, with a smooth cutoff centred on 570 eV, a Γ-centred 3×3 mesh, a dipole correction, and Gaussian smearing of 0.02 eV, extrapolated to zero. Slabs and gases were relaxed in r²SCAN+rVV10. RPBE, rev-vdW-DF2 and HSE06 are single points on the r²SCAN+rVV10 structures and lattice, and of those only rev-vdW-DF2 has dispersion. The cell keeps the untreated lattice, so a modified layer can be strained. Energies have no zero-point, thermal or spin–orbit terms, and none is a barrier. Each slab's energy had a search for lower electronic states, spin-polarised ones included (a lighter one in HSE06). Each gas is the lowest of a few shapes, in each functional's own lowest spin, which needn't be the measured ground state.", "starting_surface": "Ge₂₈H₁₆Si₂₈, over 122.5 Å². The slab was cut from the bulk crystal, with 7 atomic layers and an H-capped back. The lowest 2 layers and their H are held. The alloy is one random arrangement, with each layer half Ge and every dimer Si–Ge, whereas Ge gathers at a real face.", "search": "Basin hopping with short anneals, on the learned potentials PET-MAD-XS and PET-MAD-S (1.6), which have no spin, tried 6,469 structures, with the added atoms on the surface, in its bonds and beneath it. From the lowest, 400 more were tried on another learned potential. The lowest structures at a neighbouring coverage (after a further search) and with other added elements were also tried here, first on a learned potential. The surface's own atoms could move, but none was added or lost. A structure didn't count if a molecule had come off, if two like added atoms had bonded, if one lay among the held atoms, or if it stood over 6 Å above the starting top. In a rebuilt layer Si and Ge could change places, so its mean, and its step from a plain overlayer, can include that gain. DFT calculated 20 of them and relaxed 11, with PET-MAD-S choosing the optimiser's steps. The lowest in this cell needn't be the real surface's form, nor one that it can reach.", "known_errors": "This kind's check against measurements passed for structures, and missed for energies and levels. In r²SCAN+rVV10, 25 bond lengths of adatoms on metals, Si and Ge were off by a mean 1.3% (0.03 Å), and the commonest site was right in all 30 layers, though for I on Ni(100) the lowest structure was a rebuilt one, and not the measured overlayer. It overbound H, O, Cl and I on metals by a mean 12% of the bond to the free atom (0.41 eV in 14 cases, against a mark of 8%), and by 28% in the four with a halogen. On those 14, rev-vdW-DF2 erred by 12% and RPBE by 5%. They take the lowest calculated coverage, which can be below the measured one. In r²SCAN+rVV10, eight changes of a work function, ionisation energy or electron affinity were off by a mean 38% (0.51 eV, against a mark of 25%), and 11 of 12 measured signs were right. The largest error was 87% (2.6 eV), for O on diamond, where the search found a rebuilt layer that the real surface needn't have. No binding energy was checked on a semiconductor. Against nine measured enthalpies of reactions among main-group gases, the bare electronic energies were off by a mean 2% (0.16 eV) in r²SCAN+rVV10, 8% in RPBE, 5% in rev-vdW-DF2 and 2% in HSE06. Against four of tungsten's fluorides, which also lack spin–orbit coupling, r²SCAN+rVV10 overbound by a mean 7% (0.9 eV). Removal energies haven't been checked against measurements, and aren't etch rates. They can jump by several eV between coverages, with how well the hole heals. Of about 1,600 whose remaining atoms another calculation also reached, a fifth were over 10% lower with the rest in its lowest known form. RPBE's removal energies can be far below the others'. In one test each on Si, TiN and HfO₂, relaxing the slabs in RPBE at its own volume raised them by 1, 5 and 19% (up to 0.65 eV), which closed under a fifth of that difference. A second search, twice as hard and from another seed, ended over 0.05 eV a cell above or below the first in 3 of 78 plain overlayers, and in 33 of 76 rebuilt layers. Those 33 differed by a median 3% of the mean reaction energy (0.04 eV), and four by over 10%. On the same structures and one k-point, VASP differed from our DFT code by a mean 0.7% in both 173 reaction energies (0.01 eV) and 100 removal energies (0.03 eV). Lower structures can still have been missed. A rebuilt layer's shift of levels depends on the structure that its search ended in, which all the methods share. In 76 such layers a second search moved it by a mean 22% (0.24 eV) in r²SCAN+rVV10, and by up to 2 eV, with a change of sign. It moved 78 plain overlayers' shifts by a mean 4%, and seven of those by 0.05 to 0.5 eV.", "lowest_structure_in_r²SCAN+rVV10": "Back bonds broken in the cell: 12. Added atoms that lie beneath a neighbour: 0. Atoms other than H, N, O, S and halogens that lie over 1.2 Å from the starting places that they best match: 2 Ge (up to 5.1 Å) and 4 Si (up to 5.0 Å; 1 lifted by over 1.5 Å, and at most 2.6). New bonds among the surface's own atoms: 4 Ge–Ge, 2 Si–Si and 3 Ge–Si.", "reaction_energies_eV (negative is downhill)": [{"reaction": "1/2 F₂(g) → F(surface)", "mean_from_the_starting_surface": {"r²SCAN+rVV10": -4.54, "RPBE": -4.04, "rev-vdW-DF2": -4.28, "HSE06": -4.4}, "methods_on_its_sign": "they agree", "mean_from_8_to_10_in_the_cell": {"r²SCAN+rVV10": -4.39, "RPBE": -3.77, "rev-vdW-DF2": -4.12, "HSE06": -4.17}}, {"reaction": "F(g) → F(surface)", "mean_from_the_starting_surface": {"r²SCAN+rVV10": -5.4, "RPBE": -5.02, "rev-vdW-DF2": -5.45, "HSE06": -5.17}, "methods_on_its_sign": "they agree"}, {"reaction": "HF(g) → F(surface) + 1/2 H₂(g)", "mean_from_the_starting_surface": {"r²SCAN+rVV10": -1.73, "RPBE": -1.34, "rev-vdW-DF2": -1.57, "HSE06": -1.49}, "methods_on_its_sign": "they agree"}], "taking_off_an_atom": {"about": "The energy to take one atom of the surface into the gas, alone or with ligands from within 5 Å. PET-MAD-S ranked up to 12 unlike atoms that have enough within that reach, mostly with only their own and the nearest others, and DFT relaxed what the easiest of those left behind. That had no further search, so each value is an upper bound on its reaction's energy in this cell. A lone atom was taken from a modified site. Bonds and moves are net changes, since a like atom can drop into the hole. Only these products were tried.", "from_this_surface": [{"leaves_as": "SiF₃(g)", "its_unpaired_electrons_in_r²SCAN+rVV10": 1, "energy_eV": {"r²SCAN+rVV10": 2.99, "RPBE": 2.39, "rev-vdW-DF2": 2.84, "HSE06": 2.79}, "methods_on_the_sign": "they agree", "bonds_cut": {"Ge–Si": 1}, "its_ligands": "It had 3 of its 3 ligands already.", "atoms_tried": 7, "largest_move_of_the_rest_Å": 0.08}, {"leaves_as": "SiF₄(g)", "its_unpaired_electrons_in_r²SCAN+rVV10": 0, "energy_eV": {"r²SCAN+rVV10": 1.74, "RPBE": 1.07, "rev-vdW-DF2": 1.47, "HSE06": 1.45}, "methods_on_the_sign": "they agree", "bonds_cut": {"Ge–Si": 1, "Si–F": 1}, "net_bonds_gained_by_the_rest": {"Si–F": 1}, "its_ligands": "It had 3 of its 4 ligands, and took 1 from other atoms.", "atoms_tried": 6, "largest_move_of_the_rest_Å": 1.22}, {"leaves_as": "GeF₄(g)", "its_unpaired_electrons_in_r²SCAN+rVV10": 0, "energy_eV": {"r²SCAN+rVV10": 6.18, "RPBE": 5.14, "rev-vdW-DF2": 5.83, "HSE06": 5.8}, "methods_on_the_sign": "they agree", "bonds_cut": {"Ge–Ge": 1, "Ge–Si": 3, "Si–F": 4}, "net_bonds_gained_by_the_rest": {"Ge–Si": 1, "Si–Si": 2}, "its_ligands": "It had none of its 4 ligands, and took 4 from other atoms.", "atoms_tried": 6, "largest_move_of_the_rest_Å": 2.37}], "from_the_starting_surface": [{"leaves_as": "Si(g)", "its_unpaired_electrons_in_r²SCAN+rVV10": 2, "energy_eV": {"r²SCAN+rVV10": 5.72, "RPBE": 4.77, "rev-vdW-DF2": 5.21, "HSE06": 5.53}, "methods_on_the_sign": "they agree", "bonds_cut": {"Ge–Si": 3}, "atoms_tried": 8, "largest_move_of_the_rest_Å": 0.72}, {"leaves_as": "Ge(g)", "its_unpaired_electrons_in_r²SCAN+rVV10": 2, "energy_eV": {"r²SCAN+rVV10": 5.24, "RPBE": 4.19, "rev-vdW-DF2": 4.74, "HSE06": 4.98}, "methods_on_the_sign": "they agree", "bonds_cut": {"Ge–Ge": 3, "Ge–Si": 1}, "net_bonds_gained_by_the_rest": {"Ge–Si": 1}, "atoms_tried": 8, "largest_move_of_the_rest_Å": 2.6}]}, "the_modified_layer": {"about": "All in r²SCAN+rVV10, as means over each group. For the surface's own atoms, two numbers are the values before and after the modification. Bonds are judged by distance. A back bond joins two of the starting surface's atoms, other than H and terminal groups, and counts as broken once it's 25% longer or another atom has gone into it. ICOHP (more negative for a stronger covalent bond, and not a bond energy) and the bond order ICOBI come from our DFT code's own, still provisional projection, and compare only between bonds of the same elements. Bader's charges are left out where their basins are in doubt. Löwdin's depend on the projection, and show only trends.", "added_atoms": [{"atoms": "10 F, bonded to 1 Si", "height_over_those_Å": 0.86, "Bader_charge_e": -0.87, "Löwdin_charge_e": -0.46, "F–Si": {"length_Å": 1.589, "ICOHP_eV": -8.48, "ICOBI": 0.68}}], "lowest_and_highest_added_atom_over_the_starting_top_Å": [-0.03, 2.79], "mean_distance_to_the_nearest_like_added_atom_Å": {"F": 2.57}, "the_surface's_atoms": [{"atoms": "1 Si, bonded to 1 F of the added atoms", "rise_Å": 0.47, "Bader_charge_e": [0.02, 1.08], "change_of_Löwdin_charge_e": 0.51, "back_bonds_an_atom": {"before": 3.0, "kept": 3.0}, "kept_back_bonds": {"to": "Ge, Si", "length_Å": [2.379, 2.45], "ICOHP_eV": [-5.58, -5.16], "ICOBI": [0.984, 0.853]}}, {"atoms": "3 Si, bonded to 2 F of the added atoms", "rise_Å": 0.74, "Bader_charge_e": [0.1, null], "change_of_Löwdin_charge_e": 1.05, "back_bonds_an_atom": {"before": 3.3, "kept": 1.0, "broken": 2.3, "new": {"Si": 0.7, "Ge": 0.3}}, "kept_back_bonds": {"to": "Ge, Si", "length_Å": [2.384, 2.394], "ICOHP_eV": [-5.5, -5.68], "ICOBI": [0.95, 0.856]}}, {"atoms": "1 lifted Si, bonded to 3 F of the added atoms", "rise_Å": 2.59, "Bader_charge_e": [0.03, 2.62], "change_of_Löwdin_charge_e": 1.49, "back_bonds_an_atom": {"before": 3.0, "kept": 0.0, "broken": 3.0, "new": {"Ge": 1.0}}}], "broken_back_bonds_in_the_cell": 12}, "levels_eV": {"about": "The edges are the highest filled and lowest empty levels on the mesh, from the vacuum over the top face. The whole slab's are often states of its untreated back, so the upper half's take only levels with a third or more of their weight above about the starting slab's middle, and can jump by 1 eV or more as a level crosses that share. They are a thin slab's, which may be surface states, and aren't the bulk's ionisation energy or electron affinity.", "edges": {"r²SCAN+rVV10": {"before": {"whole_slab": [-5.28, -4.82], "upper_half": [-5.28, -4.82]}, "after": {"whole_slab": [-6.15, -5.46], "upper_half": [-6.15, -5.46]}}, "HSE06": {"before": {"whole_slab": [-5.42, -4.61], "upper_half": [-5.42, -4.61]}, "after": {"whole_slab": [-6.36, -5.4], "upper_half": [-6.36, -5.4]}}}, "rise_of_the_vacuum_level_over_the_held_atoms'_potential": {"r²SCAN+rVV10": 0.86, "RPBE": 0.88, "rev-vdW-DF2": 0.93, "HSE06": 0.98}}, "other_structures": {"others_that_r²SCAN+rVV10_relaxed_to_within_0.01_to_0.2_eV_a_cell": 2}, "structure": {"about": "Relaxed in r²SCAN+rVV10, in Cartesian Å, and without its 48 deepest atoms.", "cell": [[11.067, 0.0, 0.0], [0.0, 11.067, 0.0], [0.0, 0.0, 29.0]], "added": ["F 2.65 1.67 14.32", "F 3.07 4.12 13.76", "F 0.87 3.03 13.10", "F 5.28 0.11 12.65", "F 0.48 11.01 12.56", "F 1.85 8.82 12.28", "F 9.09 7.38 12.20", "F 7.29 9.19 12.06", "F 3.67 7.09 11.89", "F 9.80 1.40 11.51"], "others": ["Si 2.43 2.78 13.23", "Ge 6.02 5.22 11.46", "Si 8.25 8.26 11.18", "Si 10.94 0.33 11.15", "Si 2.61 8.03 11.14", "Si 4.95 0.45 11.12", "Ge 3.27 2.24 11.10", "Ge 7.83 3.69 10.71", "Ge 9.73 9.68 9.98", "Ge 4.31 4.15 9.97", "Ge 6.88 1.45 9.96", "Si 4.01 9.64 9.90", "Ge 10.06 4.57 9.88", "Si 6.91 6.86 9.87", "Ge 1.07 6.60 9.86", "Si 1.45 1.40 9.78", "Si 5.51 8.31 8.61", "Ge 8.32 0.02 8.57", "Ge 2.74 5.41 8.54", "Si 0.08 2.85 8.50", "Ge 11.04 8.28 8.47", "Si 8.32 5.60 8.45", "Si 2.70 10.99 8.44", "Ge 5.55 2.78 8.39"]}, "beyond_DFT": {"method": "The RPA is exact exchange and the random-phase approximation's correlation on PBEsol's orbitals, in our DFT code, as single points without spin on the r²SCAN+rVV10 structures, and rSE adds renormalised single excitations. The slabs have one shifted k-point, or 2×2 where that needed a large correction, and 10 Å or more of vacuum, and the response a cutoff of 200 eV, with our DFT code's own corrections for the mesh and that cutoff. A 2×2 mesh moved three such energies by at most 2%, and six with large corrections by 1 to 22% (about 0.02 eV at most). 400 eV moved three on Si(100) by about 1%. These values haven't been checked against measurements.", "k_mesh": "1×1", "reaction": "1/2 F₂(g) → F(surface)", "mean_from_the_starting_surface_eV": {"RPA": -4.32, "RPA+rSE": -4.44}}, "run_times": ["r²SCAN+rVV10 relaxation of the starting surface in our DFT code, with other functionals' single points (72 atoms): 2,432 s on 16 vCPUs (Intel Xeon).", "r²SCAN+rVV10 relaxations of a gas in our DFT code, with other functionals' single points, 9 runs (1 to 5 atoms): 29 to 1,851 s each on 8 vCPUs (AMD EPYC).", "relaxations with the treatment undone, on the learned potential PET-MAD-S (1.6): 43 s on 16 vCPUs (AMD EPYC 9755).", "r²SCAN+rVV10 relaxations of the surfaces that products leave behind, in our DFT code, with other functionals' single points (71 atoms): 6,464 s on 16 vCPUs (AMD EPYC).", "HSE06 single points in our DFT code, from r²SCAN+rVV10's states (71 atoms): 4,249 s on 32 vCPUs (AMD EPYC 9755).", "basin hopping on the learned potentials PET-MAD-XS and PET-MAD-S (1.6), 4 runs (82 atoms): 1,272 to 1,784 s each on 16 vCPUs (AMD EPYC).", "random changes to structures, with no calculation, 2 runs: 4 to 6 s each on 4 vCPUs (AMD EPYC, Intel Xeon).", "relaxations with a learned potential, and not DFT, 4 runs (82 atoms): 1 to 27 s each on one shared H100.", "r²SCAN+rVV10 relaxations of a coverage's candidates in our DFT code, with other functionals' single points (82 atoms): 5,465 s on 16 vCPUs (Intel Xeon).", "r²SCAN+rVV10 relaxations of the surfaces that products leave behind, in our DFT code, with other functionals' single points (77 atoms): 5,773 s on 32 vCPUs (Intel Xeon).", "HSE06 single points in our DFT code, from r²SCAN+rVV10's states (77 atoms): 145 s on one H100.", "a look for atoms to remove, on the learned potential PET-MAD-S (1.6): 47 s on 32 vCPUs (AMD EPYC 9755).", "the RPA on PBEsol's orbitals, in our DFT code, 3 runs (2 to 82 atoms): 12 to 69 s each on one H100."]}